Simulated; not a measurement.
{"formula": "Ag2SnGeS4", "space_group": "Pmn2_1", "property": "band gap under pressure", "method": {"name": "r²SCAN, from cells of slightly less and more volume with the shape and atoms relaxed, at 0 K", "program": "dft", "known_error": "In our tests of r²SCAN on nine mostly stiff crystals without moments, the gap's dE/d ln V was on average 1.0 eV from the measured one and its dE/dP 7 meV per GPa, though a soft crystal's error per GPa can be many times that."}, "notes": ["The slopes leave out spin–orbit coupling, which can change them.", "The remaining notes are on the crystal's structure and ground state.", "r²SCAN puts Cu's and Ag's filled d levels too high, so such a compound's gap is typically 0.6 to 1.1 eV too narrow, and can close."], "caution": "Some of these results are doubtful; see the notes after them.", "structure": {"cell": {"a": 9.177, "b": 6.549, "c": 6.229}, "sites": [["Ag", "4b", 0.2464, 0.2007, 0], ["Sn", "2a", 0, 0.7357, 0.0324], ["Ge", "2a", 0, 0.3385, 0.4964], ["S", "2a", 0, 0.347, 0.1324], ["S", "2a", 0, 0.663, 0.6123], ["S", "4b", 0.2037, 0.1863, 0.5945]], "relaxed_in": "r²SCAN", "starting_structure": "a calculated one from the Alexandria database"}, "values": {"gap_slope_with_pressure_meV_per_GPa": 37.7, "gap_slope_with_log_volume_eV": -1.56, "least_direct_gap_slope_with_log_volume_eV": 0.02, "hydrostatic_bulk_modulus_GPa": 41.4}, "ground_state": {"method": "r²SCAN", "program": "dft", "energy_above_hull_meV_per_atom": 11, "band_gap_eV": 1.77, "band_gap_with_spin_orbit_eV": 1.75, "magnetic_order": "none"}, "notes_on_the_results": {"notes": ["With 2% less and more volume (steps of 0.02 in ln V), and the shape and atoms relaxed, the pressure changes by +0.86 and −0.79 GPa, which is a bulk modulus of 41.4 GPa. Each 1% of volume changes a by 0.12%, b by 0.51% and c by 0.37%.", "The r²SCAN gap changes by +33 meV when squeezed and by −30 meV when stretched, so dE/d ln V is −1.56 eV and dE/dP is 37.7 meV per GPa.", "The least direct gap changes by 0 meV when squeezed and by 0 meV when stretched, so its dE/d ln V is 0.02 eV and its dE/dP is −0.4 meV per GPa.", "A slope of under 1 eV in the volume is within the method's error, so even its sign is unsure."]}, "run_times": {"this_property": ["r²SCAN relaxation in a fixed cell, 6 runs (16 atoms, 96 k-points): from 15 s (1 step) to 35 s (6 steps) on 16 vCPUs (AMD EPYC), summing to 2.4 min.", "r²SCAN single point with band energies, 3 runs (16 atoms, 24 k-points): from 9 s to 14 s (both of those: bands at 50 k-points) on 16 vCPUs (AMD EPYC), summing to 37 s.", "Together these used 48 vCPU-minutes."]}}